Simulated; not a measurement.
{"formula": "C6H6F4N2O3", "space_group": "P2_1", "property": "relaxed structure and formation energy", "method": {"name": "r²SCAN+rVV10", "program": "dft", "known_error": "On molecular and organic crystals with hydrogen in our tests, none with a Hubbard U, it put 14 formation energies 0.1 eV per atom below their measured enthalpies, and made volumes 5% too small, on average. Its competing phases and elements may have used any of our builds. Put on one zero, their energies agreed within 0.13 meV per atom in nine of ten, but about one magnetic run in fifty ended in another state."}, "notes": ["The hull is built from a list of measured and predicted phases of these elements, in the same method. Most of those were relaxed by a learned potential and then loosely by DFT, which in a few left the potential's cell as it was.", "The formation energy leaves out zero-point energy, which matters with so much hydrogen, and in our tests those of compounds rich in N–H bonds lay 0.06 to 0.19 eV per atom below their measured enthalpies.", "The cohesive energy is relative to free atoms, and not to free molecules.", "An organic compound can lie far above the hull and still keep, since its bonds change only over high barriers.", "The groups are judged by their atoms' distances, and leave out bonds to metals.", "A label such as C1 counts that element's sites, in the structure's order.", "The formation energy is relative to graphite, H₂ molecules, O₂ molecules, N₂ molecules and F₂ molecules.", "Our list of phases has no other structure of this formula, so none was compared.", "In a crystal of molecules, the gap in r²SCAN+rVV10 was typically 35 to 45% narrower than by G₀W₀ in our tests."], "values": {"formation_energy_eV_per_atom": -0.835, "energy_above_hull_meV_per_atom": 202, "cohesive_energy_eV_per_atom": 4.74, "band_gap_eV": 3.44, "gap_is_direct": true, "least_direct_gap_eV": 3.44, "density_g_per_cm3": 1.9, "volume_Å3_per_atom": 9.59, "magnetic_order": "none", "covalent_groups_of_non_metals_per_formula_unit": {"C4H3FN2O2": 1, "C2H3F3O": 1}, "dimensions_of_bonding": 0, "is_polar": true, "nearest_neighbours_Å": {"H–O": 0.98, "H–N": 1.02, "C–H": 1.08, "C–O": 1.24, "C–F": 1.34}, "neighbours": {"C1": "1 H at 1.08 Å, 1 C at 1.35 Å and 1 N at 1.36 Å (C–C–N 120°)", "C2": "1 O at 1.24 Å, 1 N at 1.38 Å and 1 C at 1.43 Å", "C3": "1 F at 1.34 Å and 2 C at 1.35 and 1.43 Å", "C4": "2 H at 1.09 and 1.10 Å (109° apart), 1 O at 1.40 Å and 1 C at 1.51 Å (O–C–C 111°)", "C5": "1 O at 1.24 Å and 2 N at 1.36 Å", "C6": "3 F (1 at 1.34 and 2 at 1.35 Å) and 1 C at 1.51 Å", "H1, H2 and H5": "1 C at 1.08 to 1.10 Å", "H3": "1 N at 1.03 Å, facing 1 O at 1.73 Å (N–H···O 173°)", "H4": "1 N at 1.02 Å, facing 1 O at 1.97 Å (N–H···O 148°)", "H6": "1 O at 0.98 Å, facing 1 O at 1.71 Å (O–H···O 171°)", "O1 and O3": "1 C at 1.24 Å", "O2": "1 H at 0.98 Å and 1 C at 1.40 Å", "N1 and N2": "1 H at 1.02 to 1.03 Å and 2 C at 1.36 to 1.38 Å (C–N–C 123 to 127°)", "F1, F2, F3 and F4": "1 C at 1.34 to 1.35 Å"}, "lowest_mixture_of_other_formulas": [{"formula": "NH4(HF)3F", "space_group": "R3c", "share_of_atoms": 0.49, "formation_energy_eV_per_atom": -1.365, "structure_is_from": "the Materials Project"}, {"formula": "CO2", "space_group": "Pa-3", "share_of_atoms": 0.214, "formation_energy_eV_per_atom": -1.384, "structure_is_from": "the Materials Project"}, {"formula": "C", "share_of_atoms": 0.207}, {"formula": "N2", "space_group": "P4_2/mnm", "share_of_atoms": 0.054, "formation_energy_eV_per_atom": -0.047, "structure_is_from": "the Materials Project"}, {"formula": "CF4", "space_group": "C2/c", "share_of_atoms": 0.034, "formation_energy_eV_per_atom": -2.036, "structure_is_from": "the Materials Project"}], "energy_above_that_mixture_meV_per_atom": 202}, "measured": ["Measured at 150 K: a = 5.398 Å, b = 6.706 Å, c = 12.110 Å and β = 102.81° (Hulme and Tocher, Acta Crystallographica E, 2005; COD 2207359). The relaxed volume is 5.7% smaller. In the measured cell, the relaxed fractional coordinates put every atom but H within 0.12 Å of its measured place, and every H within 0.26 Å. A measured place of H is often rough, above all where it was found with X-rays, which hardly see H and put it too near the atom that it is bonded to.", "Measured: volume 10.18 Å³/atom (150 K, diffraction)."], "structure": {"cell": {"a": 5.275, "b": 6.641, "c": 11.757, "beta": 101.92}, "sites": [["C", "2a", 0.0593, 0, 0.1823], ["C", "2a", 0.0795, 0.6399, 0.1493], ["C", "2a", 0.1915, 0.8251, 0.1988], ["C", "2a", 0.2315, 0.8959, 0.6385], ["C", "2a", 0.3067, 0.3359, 0.9351], ["C", "2a", 0.3024, 0.726, 0.5652], ["H", "2a", 0.0202, 0.9051, 0.6208], ["H", "2a", 0.1376, 0.143, 0.2171], ["H", "2a", 0.2667, 0.0339, 0.95], ["H", "2a", 0.2849, 0.6361, 0.8967], ["H", "2a", 0.3078, 0.0361, 0.6097], ["H", "2a", 0.4994, 0.9117, 0.7814], ["O", "2a", 0.1857, 0.4732, 0.1614], ["O", "2a", 0.3236, 0.8566, 0.7569], ["O", "2a", 0.4693, 0.8367, 0.0067], ["N", "2a", 0.1666, 0.1618, 0.9166], ["N", "2a", 0.1852, 0.5034, 0.8842], ["F", "2a", 0.2146, 0.7605, 0.451], ["F", "2a", 0.2025, 0.5488, 0.5898], ["F", "2a", 0.4351, 0.8167, 0.2595], ["F", "2a", 0.4378, 0.2005, 0.4183]], "relaxed_in": "r²SCAN+rVV10", "before_relaxation": {"source": "a measured one from the Crystallography Open Database", "space_group": "P2_1", "cell": {"a": 5.398, "b": 6.706, "c": 12.11, "beta": 102.81}, "sites": [["C", "2a", 0.0539, 0, 0.1794], ["C", "2a", 0.0707, 0.6427, 0.1463], ["C", "2a", 0.1808, 0.8278, 0.1951], ["C", "2a", 0.2408, 0.9027, 0.6414], ["C", "2a", 0.3099, 0.3385, 0.9355], ["C", "2a", 0.3116, 0.7418, 0.5681], ["H", "2a", 0.056, 0.9008, 0.626], ["H", "2a", 0.119, 0.1158, 0.209], ["H", "2a", 0.254, 0.0588, 0.946], ["H", "2a", 0.271, 0.6078, 0.893], ["H", "2a", 0.316, 0.0228, 0.621], ["H", "2a", 0.466, 0.9008, 0.775], ["O", "2a", 0.1751, 0.4794, 0.1579], ["O", "2a", 0.3333, 0.8576, 0.7562], ["O", "2a", 0.4705, 0.8399, 0.0074], ["N", "2a", 0.1724, 0.1656, 0.9178], ["N", "2a", 0.1899, 0.504, 0.8858], ["F", "2a", 0.2185, 0.779, 0.4582], ["F", "2a", 0.2214, 0.5637, 0.5892], ["F", "2a", 0.4212, 0.8174, 0.256], ["F", "2a", 0.4372, 0.2209, 0.4169]]}}, "notes_on_the_results": {"notes": ["DFT reaches this structure both by itself and after a learned potential has taken the relaxation's first steps. No distortion of lower symmetry was looked for, except any that an order of spins or orbitals brings, so the crystal may be unstable against one.", "Its volume ends 6% smaller than in the measured structure from which it began. The calculation leaves out thermal and zero-point expansion.", "The strongest bonds, judged by their lengths, form separate C₄H₃O₂N₂F and C₂H₃OF₃ groups, and the shortest contact between those is H–O at 1.71 Å. Between atoms other than H it is O–O at 2.68 Å.", "The relaxed crystal is itself among the listed phases, and the Materials Project or the COD lists a sample in its space group.", "No moments survive from a start with parallel spins.", "The band gap is direct, at Γ. The valence bands are as high at the zone-boundary point k = (0, 0, 0.5), to within 0.01 eV. Here k is in the reciprocal axes of the conventional cell."]}, "run_times": {"relaxation_and_ground_state": ["The learned potential PET-MAD, first guess at the structure, which DFT may not use (42 atoms): 36 s on 4 vCPUs (AMD EPYC).", "r²SCAN+rVV10 single point, 2 runs (42 atoms, 24 k-points, spin-polarised): 19 to 34 s each on 4 vCPUs.", "r²SCAN+rVV10 relaxation, 2 runs (42 atoms): 6 s (16 k-points, 10 steps) and 7 s (24 k-points, 14 steps) on one H100 GPU.", "r²SCAN+rVV10 relaxation (42 atoms, 16 k-points, 6 steps): 62 s on 4 vCPUs (Intel Xeon Platinum 8175M).", "r²SCAN+rVV10 relaxation (42 atoms, 108 k-points, 2 steps): 31 s on 16 vCPUs (Intel Xeon Platinum 8488C).", "r²SCAN+rVV10 single point with band energies, 2 runs (42 atoms, 30 k-points): 3 s (bands at 22 k-points) and 3 s (bands at 82 k-points) on one H100 GPU.", "Together these used 18 vCPU-minutes and 19 s of an H100."]}}